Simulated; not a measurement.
{"formula": "Ni3Al", "space_group": "Pm-3m", "property": "the formation energy and the cohesive energy", "method": {"name": "the RPA on formation and cohesion, starting from the crystal as relaxed in r²SCAN", "program": "VASP 6.6.1", "as_run": ["VASP calculated the energy by the RPA, with exact exchange, on r²SCAN's orbitals, for the structure that r²SCAN relaxed, and moved no atom."], "by_quantity": ["formation energy, cohesive energy: RPA"], "in_general": "Exact exchange plus correlation in the random-phase approximation (RPA), on r²SCAN's orbitals, for the relaxed crystal, its elements and most free atoms, without vibrations. It takes metals and magnets. In our tests it missed 41 measured formation enthalpies by 0.05 eV per atom on average, and r²SCAN by 0.07. Twelve light insulators' cohesive energies were 0.1 to 0.4 eV per atom below the measurements in Goldzak et al. (2022). VASP gives the exchange and correlation energies. In a second check, our DFT code repeats them for the crystal and most elements, but no free atom. Our own scripts combine and extrapolate runs with several cutoffs, k-meshes, boxes and frozen cores.", "caveats": ["In our two tests on magnetic alloys the RPA was no surer than r²SCAN: both came within 0.02 eV per atom of CoPt's measured formation enthalpy, and bound FePt about 0.1 too strongly.", "The error is judged from the changes with the k-mesh and from tests against a second program. The cohesive energy's error also has an allowance for the free atoms, which is largest, and partly a guess, for an open d shell. Both errors leave out the RPA's own error.", "The RPA's orbitals, r²SCAN's and not PBEsol's, were chosen here partly because they matched measured energies and volumes slightly better, in tests that may have included this crystal."]}, "notes": ["VASP calculated the energy by the RPA, with exact exchange, on r²SCAN's orbitals, for the structure that r²SCAN relaxed, and moved no atom.", "In our two tests on magnetic alloys the RPA was no surer than r²SCAN: both came within 0.02 eV per atom of CoPt's measured formation enthalpy, and bound FePt about 0.1 too strongly.", "The error is judged from the changes with the k-mesh and from tests against a second program. The cohesive energy's error also has an allowance for the free atoms, which is largest, and partly a guess, for an open d shell. Both errors leave out the RPA's own error. The calculations went as far as 125 k-points for Ni₃Al."], "values": {"formation_energy_by_the_RPA_in_eV_per_atom": -0.43, "cohesive_energy_by_the_RPA_in_eV_per_atom": 4.43}, "structure": {"cell": {"a": 3.526}, "sites": [["Ni", "3c", 0, 0.5, 0.5], ["Al", "1a", 0, 0, 0]], "relaxed_in": "r²SCAN", "starting_structure": "a calculated one from the Materials Project"}, "notes_on_the_results": {"notes": ["Formation energy by the RPA: −0.43 ± 0.05 eV per atom, from ferromagnetic fcc Ni (space group Fm-3m) and fcc Al (space group Fm-3m), whose energies were found beforehand. r²SCAN makes the moments of metallic Ni too large, so the magnetic part of its energy is the RPA's on PBEsol's orbitals, which in VASP changes the metal's energy by only 0.001 eV for each Ni atom. Solid Ni and Al are as r²SCAN+rVV10 relaxed them.", "r²SCAN itself gives a formation energy of −0.424 eV per atom.", "Cohesive energy by the RPA: 4.43 ± 0.46 eV per atom, from free atoms, without zero-point motion. For comparison, it gives 4.3 ± 0.6 for ferromagnetic fcc Ni and 3.22 for fcc Al, in eV per atom.", "r²SCAN itself gives a cohesive energy of 4.81 eV per atom.", "Ni₃Al was run with spin, in the magnetic order that it was relaxed in, and r²SCAN's orbitals give it up to 0.4 μB on an atom."], "on_the_method": {"uncertainty_of_the_calculation": {"formation energy": "0.05 eV per atom", "cohesive energy": "0.46 eV per atom"}}}, "run_times": {"this_calculation": ["Choice of k-meshes: 1 s on 4 vCPUs (AMD EPYC).", "VASP, r²SCAN ground state, 2 runs (4 atoms, spin-polarised): 17 s (3×3×3 k-mesh) and 2.1 min (18×18×18 k-mesh) on 16 vCPUs.", "VASP, RPA@r²SCAN total energy with its ground state (4 atoms, 3×3×3 k-mesh, 460 eV cutoff, all bands, 307 eV response cutoff, spin-polarised): 9.7 min on 16 vCPUs (AMD EPYC).", "VASP, EXX@r²SCAN energy with its ground state, 2 runs (4 atoms, 3×3×3 k-mesh, spin-polarised): 47 to 59 s each on 16 vCPUs.", "VASP, RPA@r²SCAN total energy at reduced cutoffs with its ground state, 2 runs (4 atoms, 380 eV cutoff, bands to 220 eV, 150 eV response cutoff, spin-polarised): 79 s (3×3×3 k-mesh) and 7.7 min (4×4×4 k-mesh) on 16 vCPUs.", "VASP, RPA@r²SCAN total energy at reduced cutoffs with its ground state (4 atoms, 5×5×5 k-mesh, 380 eV cutoff, bands to 220 eV, 150 eV response cutoff, spin-polarised): 5.9 min on 32 vCPUs (Intel Xeon).", "Together these used 9.3 vCPU-hours."]}}